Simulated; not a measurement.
{"formula": "MnV2S4", "space_group": "C2/m", "property": "refractive index and optical absorption", "method": {"name": "r²SCAN by independent particles, moved to HSE06's gap, without excitons, local fields, phonons or spin–orbit coupling", "program": "dft", "known_error": "We have no test on magnets, and in our tests on 54 other crystals with direct gaps over 1.2 eV, it missed the refractive index measured below the gap by 3% on average."}, "notes": ["HSE06 can open a false gap in a magnetic chalcogenide, pnictide or intermetallic compound of V, Cr, Fe, Co or Ni that is really a metal, or make a real gap far too wide: in one of our tests three times the measured one.", "The onsets share the error of HSE06's gap. In our tests on 44 magnetic insulators of 3d metals, HSE06 missed the measured gap, mostly an edge of absorption, by 0.7 eV on average, and was usually too wide.", "Coordinates of k are in the reciprocal axes of the conventional cell.", "The remaining notes are on the crystal's structure and ground state.", "r²SCAN can choose the wrong magnetic order, or give one to a crystal that really has none."], "caution": "Some of these results are doubtful; see the notes after them.", "values": {"refractive_index_at_long_wavelengths": 3.24, "electronic_permittivity": 10.5, "refractive_index_at_589_nm": 3.61, "refractive_index_at_589_nm_by_polarisation": {"at 53° from c": 3.34, "along b": 3.63, "at 28° from a": 3.85}, "birefringence_at_long_wavelengths": 0.381, "birefringence_at_589_nm": 0.509, "abbe_number": null, "onset_of_direct_absorption_at_1_per_μm_eV": 1.57, "onset_above_band_gap_eV": 0.41, "onset_of_direct_absorption_at_10_per_μm_eV": 1.9, "direct_absorption_at_589_nm_per_μm": 15, "efficiency_of_an_ideal_solar_cell_0.5_μm_thick_by_direct_absorption_percent": 20.8}, "structure": {"cell": {"a": 12.889, "b": 3.509, "c": 5.915, "beta": 114.91}, "sites": [["Mn", "2a", 0, 0, 0], ["V", "4i", 0.2572, 0, 0.2925], ["S", "4i", 0.1232, 0, 0.4636], ["S", "4i", 0.3583, 0, 0.0146]], "relaxed_in": "r²SCAN", "starting_structure": "a calculated one from the Alexandria database"}, "ground_state": {"method": "r²SCAN", "program": "dft", "energy_above_hull_meV_per_atom": 1, "magnetic_order": "ferrimagnetic"}, "notes_on_the_results": {"notes": ["Every transition is moved up by 1.18 eV, which makes the least direct gap 1.57 eV, as in HSE06. The band gap in HSE06 is 1.15 eV, and without a phonon or the flip of a spin nothing is absorbed between the two.", "The transition across r²SCAN's least direct gap, at a point near k = (1, 0.16, 0), is weak: its Kane energy 2|p|²/m is 0.25 eV, as a mean over polarisations. No transition at that point up to 3.0 eV higher has a mean Kane energy of 1 eV.", "Some polarisation reaches 1 per μm at 1.57 eV, and at 1.76 eV all of them do, a spread of 0.19 eV. The first polarisation lies at 5° from c and the last nearly perpendicular to the bc plane, 88° apart.", "Up to 9 eV, the mean ε₂, smoothed by 0.1 eV, has peaks of 11 at 2.5 eV, 11 at 2.9 eV and 10 at 5.2 eV.", "Light of 589 nm lies above the direct gap, so the index there is the real part of a complex one, which we haven't tested and which can change fast with the wavelength. The mean index doesn't rise from 656 nm to 486, where it is 3.87 and 3.58, so it has no Abbe number.", "Sunlight (AM1.5G) offers 42.3 mA/cm² above the band gap of 1.15 eV, of which a film 500 nm thick on a mirror, with no reflection at its front, absorbs 26.6 by direct transitions. With only the radiative loss of a perfect absorber with that gap, a film's efficiency would be 20.8%. That is as uncertain as the absorption near the edge.", "The shift exceeds the gap that it corrects, so the strength of the absorption near the edge is uncertain. Where that absorption is strong, the index is uncertain too, even at long wavelengths. In a magnet one shift for all transitions is crude, and those within an ion's own shell, which colour many such crystals, are missing.", "The remaining notes are on the crystal's structure and ground state.", "Calculated moments can open a gap as narrow as this crystal's in one that is really a metal, as r²SCAN's do in TaSe₂, though a real gap may also be wider."]}, "run_times": {"this_property": ["HSE06 single point with band energies, 2 runs (7 atoms, 72 k-points, bands at 7 k-points, spin-polarised): 25 to 41 s each on 16 vCPUs (AMD EPYC).", "PBEsol+U single point, 4 runs (7 atoms, 36 k-points, spin-polarised): 7 to 11 s each on 4 vCPUs (AMD EPYC), summing to 33 s.", "PBEsol+U search for the lowest filling of the orbitals (7 atoms, 36 k-points, spin-polarised, light settings): 60 s on 4 vCPUs (AMD EPYC).", "r²SCAN single point with independent-particle optics (7 atoms, 384 k-points, 73 bands, k·p interpolation between the k-points, spin-polarised): 31 s on 16 vCPUs (AMD EPYC).", "r²SCAN single point with independent-particle optics (7 atoms, 384 k-points, 1 k-point for the optics, 25 empty bands, spin-polarised): 28 s on 16 vCPUs (AMD EPYC).", "Together these used 40 vCPU-minutes."]}}